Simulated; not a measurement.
{"formula": "VCrGeC", "space_group": "P-3m1", "property": "magnetic ordering temperature, exchange couplings and magnons", "method": {"name": "r²SCAN linear response, with a classical Monte Carlo", "program": "The DFT code and UppASD 6.0.2"}, "notes": ["The spins are turned slightly, with all the electrons free to relax, and the energy is mapped on E = −Σ J e·e over pairs of unit vectors, so a positive J favours parallel spins.", "The Curie–Weiss temperature is much rougher than an ordering temperature, and can have the wrong sign where couplings compete.", "A coupling's neighbours are the number of such pairs that an atom of its first site has, on average.", "The remaining notes are on the crystal's structure and ground state.", "r²SCAN puts the magnetic metals Cr, Fe and Co too low in energy beside many of their compounds, so one that has been made can seem unstable, most of all where that element is among its competing phases.", "r²SCAN can give a metal moments that are too large, or that the real one lacks, and can choose the wrong order."], "caution": "Some of these results are doubtful; see the notes after them.", "values": {"neel_temperature_K": 393, "mean_field_temperature_K": 724, "curie_weiss_temperature_K": 549, "model_keeps_the_order": true, "magnon_bandwidth_meV": 295, "fastest_magnon_speed_km_per_s": 15, "slowest_magnon_speed_km_per_s": 6.4, "mean_spins_with_what_they_induce_μB": {"Cr": 2.31}, "chief_couplings": [{"pair": "Cr–Cr", "distance_Å": 2.69, "neighbours": 3, "spins": "opposed", "J_meV": -0.21}, {"pair": "Cr–Cr", "distance_Å": 3.0, "neighbours": 6, "spins": "parallel", "J_meV": 31.7}, {"pair": "Cr–Cr", "distance_Å": 4.03, "neighbours": 3, "spins": "opposed", "J_meV": -5.5}, {"pair": "Cr–Cr", "distance_Å": 5.02, "neighbours": 6, "spins": "opposed", "J_meV": -1.9}, {"pair": "Cr–Cr", "distance_Å": 5.19, "neighbours": 6, "spins": "parallel", "J_meV": 4.6}, {"pair": "Cr–Cr", "distance_Å": 6.0, "neighbours": 6, "spins": "parallel", "J_meV": -10.2}, {"pair": "Cr–Cr", "distance_Å": 7.93, "neighbours": 12, "spins": "parallel", "J_meV": 0.8}, {"pair": "Cr–Cr", "distance_Å": 8.9, "neighbours": 3, "spins": "opposed", "J_meV": 3.2}, {"pair": "Cr–Cr", "distance_Å": 10.73, "neighbours": 3, "spins": "parallel", "J_meV": -2.1}, {"pair": "Cr–Cr", "distance_Å": 10.73, "neighbours": 6, "spins": "opposed", "J_meV": -0.3}]}, "structure": {"cell": {"a": 2.999, "c": 12.213}, "sites": [["V", "2d", "1/3", "2/3", 0.0876], ["Cr", "2d", "1/3", "2/3", 0.4155], ["Ge", "2d", "1/3", "2/3", 0.7507], ["C", "1a", 0, 0, 0], ["C", "1b", 0, 0, 0.5]], "relaxed_in": "r²SCAN", "starting_structure": "a calculated one from the Materials Project"}, "ground_state": {"method": "r²SCAN", "program": "dft", "energy_above_hull_meV_per_atom": 18, "magnetic_order": "antiferromagnetic"}, "notes_on_the_results": {"notes": ["With all its spins parallel, the crystal lies 72 meV per spin above this order in r²SCAN, which is far more than in the model. So its spins don't follow the model, and none of these values can be relied on.", "In this calculation it is a metal. The moment on V (0.12 μB) counts as induced, and not as a spin. Induced moments are by Hirshfeld's partitioning.", "All of one atom's couplings add up to: Cr +187 meV. In such a sum each counts as positive where it favours this order. The model fades them out between 12 and 24 Å, and each sum is of the faded ones, though the chief couplings are given whole. In the model, parallel spins lie 23 meV per spin above this order, with the structure held.", "In the model this order is stable against every small turn, so no spiral, canting or other order lies lower.", "In one direction its order has next to no stiffness, since its layers or chains are hardly coupled or since couplings cancel, and a lone layer or chain of such spins never quite orders. So the Monte Carlo's figure is only an estimate: the temperature at which the order spreads across the finite sample that was simulated, or across one of its layers. Whether and where the real crystal orders would depend on its anisotropy and on quantum fluctuations, which are left out. Couplings that oppose this order cancel 39% of those that favour it. The Monte Carlo's figure is sensitive to errors in that share.", "The magnons are from linear spin-wave theory without anisotropy. The higher magnons would be broadened by the electrons' spin flips.", "The response is on a k-mesh of 576 points, with a smearing of 0.1 eV.", "A metal's distant couplings converge slowly. In our test on 142 metals of up to 16 atoms, by the force theorem, a k-mesh 1.5 times as fine, with the couplings faded out by 36 Å, changed the mean-field temperature by a median 1%. It changed those stiffnesses and magnon speeds that we would give as values by a median 3%, and one in ten by over 14%, and it reversed the order's stability against small turns in 9 of the metals."]}, "run_times": {"this_property": ["r²SCAN single point (16 atoms, 144 k-points, spin-polarised, light settings): 12 s on 4 vCPUs (AMD EPYC).", "r²SCAN single point with exchange couplings (16 atoms, 576 k-points, spin-polarised): 32 min on 16 vCPUs (Intel Xeon).", "UppASD, classical Heisenberg Monte Carlo temperature scan with the model's ground state and spin waves (4 spins and 2,326 couplings per cell, supercells of some thousands of spins): 9.7 min on 4 vCPUs (Intel Xeon).", "Together these used 9.1 vCPU-hours."]}}